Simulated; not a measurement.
{"material": "amorphous Hf₀.₇La₀.₃O₁.₅₉N₀.₁₈ on GaN", "family": "amorphous insulators on GaN and silicon carbide", "design": {"channel": "GaN", "host": "Hf", "guest": "La", "share": 0.3, "nitrogen": 0.1}, "what": "one cell of amorphous Hf₀.₇La₀.₃O₁.₅₉N₀.₁₈", "formula": "Hf24La10N6O54", "method": "Quenched from the melt with the learned potential PET-MAD, which also gave the vibrations, and relaxed with its cell in r²SCAN (our DFT code). The gap with vibrations is from one snapshot, so its difference from the gap at rest is noisy. A gap is at Γ. It passes over one filled level for every 20 anions, and up to as many empty ones that are spread over fewer than ten atoms. The optical permittivity is from r²SCAN in VASP.", "check_against_measurements": {"summary": "Barriers for holes were compared with 18 photoemission values from three groups, mostly of simple oxides on GaN. A change of insulator within one group's values was 0.63 eV off, against 1.03 eV for predicting no change, but among the metal oxides alone it was hardly better than predicting no change. Barriers for electrons failed the same check (1.6 eV off, no better than no change), and oxynitrides, the interface's own dipole and the other properties are unchecked.", "properties": {"barrier for holes": {"bar": "missed, with an error in a change of 0.63 eV, where 0.5 was allowed and predicting no change gives 1.03", "least_change_taken_as_resolved": "0.65 eV"}}, "failed": {"barrier for electrons": "an error in a change of 1.63 eV, against a bar of 0.50 and 1.60 for predicting no change"}}, "known_limit": "Against 12 measured cases on GaN and SiC, ten of this method's conduction edges were within about 0.8 eV, as often high as low. MgO's was about 3 eV too low, and that of an oxide of Al and Ti 1.5 eV too high. So a change in the barrier for electrons between insulators was no better than predicting none.", "caveats": ["By our own rule, a cell is partly crystallised if its cations' strongest Bragg peak is over half a perfect crystal's. Glassy ones have 0.15 to 0.4 of it, and some lie between.", "The hybrid's gaps of these glasses can miss those of real films by about 2 eV either way. Silica's is 9.9 eV against a measured 8.9 (Afanas'ev and Stesmans, 2000), and MgO's barriers on GaN are 2.3 eV for holes and 0.1 for electrons, against a measured 1.2 and 2.8 (Supardan and colleagues, 2019)."], "quench_ps": 13.8, "partly_crystallised": false, "density_g_cm3": 8.14, "optical_permittivity_zz": 4.345, "gap_ev": {"r2scan": 3.868, "hse06": 4.786, "dielectric_dependent_pbe0": 5.367, "dielectric_dependent_pbe0_with_vibrations": 4.674}, "cations": {"Hf": {"anions_around": 6.042, "median_bond_angstrom": 2.107}, "La": {"anions_around": 6.7, "median_bond_angstrom": 2.491}}, "largest_force_left_ev_angstrom": 0.053, "structure_from_learned_potential": {"lattice_angstrom": [[11.072, 0.0, 0.0], [0.0, 11.072, 0.0], [0.0, 0.0, 11.072]], "sites_fractional": [["N", 0.3856, 0.8903, 0.3625], ["Hf", 0.3131, 0.9203, 0.023], ["O", 0.9693, 0.5938, 0.7499], ["O", 0.8347, 0.4235, 0.5754], ["Hf", 0.1285, 0.557, 0.6643], ["Hf", 0.5956, 0.0318, 0.5834], ["N", 0.8304, 0.9146, 0.2305], ["N", 0.7465, 0.1344, 0.6513], ["O", 0.9, 0.9453, 0.5307], ["O", 0.2072, 0.1939, 0.8732], ["Hf", 0.8595, 0.8297, 0.3884], ["O", 0.1876, 0.5483, 0.8467], ["La", 0.8367, 0.3329, 0.0291], ["O", 0.5752, 0.0779, 0.4059], ["La", 0.4597, 0.4352, 0.2905], ["Hf", 0.9704, 0.6105, 0.1072], ["Hf", 0.4702, 0.4835, 0.5964], ["O", 0.4109, 0.3624, 0.4778], ["Hf", 0.9454, 0.1525, 0.2757], ["N", 0.9943, 0.7628, 0.0113], ["La", 0.251, 0.0699, 0.3383], ["Hf", 0.0403, 0.0856, 0.8919], ["O", 0.2696, 0.7457, 0.952], ["O", 0.0885, 0.4975, 0.4939], ["O", 0.9984, 0.4917, 0.2654], ["O", 0.2967, 0.0715, 0.1191], ["O", 0.4626, 0.6781, 0.5851], ["O", 0.6628, 0.3743, 0.2388], ["O", 0.0552, 0.0043, 0.3069], ["O", 0.5865, 0.038, 0.1712], ["Hf", 0.0161, 0.8876, 0.1601], ["O", 0.6706, 0.869, 0.4486], ["N", 0.2734, 0.6691, 0.4008], ["O", 0.9797, 0.2594, 0.8848], ["O", 0.4724, 0.2437, 0.2157], ["O", 0.2441, 0.3662, 0.313], ["O", 0.9771, 0.7273, 0.26], ["O", 0.4777, 0.598, 0.9128], ["La", 0.3051, 0.0719, 0.71], ["Hf", 0.1327, 0.3954, 0.1723], ["Hf", 0.3306, 0.7375, 0.2384], ["Hf", 0.2243, 0.3482, 0.4946], ["O", 0.2644, 0.3918, 0.0235], ["O", 0.0286, 0.4628, 0.0122], ["O", 0.6817, 0.643, 0.6644], ["La", 0.6129, 0.6603, 0.0866], ["O", 0.2151, 0.9434, 0.5399], ["Hf", 0.6276, 0.6889, 0.4833], ["La", 0.4226, 0.1977, 0.0186], ["O", 0.7928, 0.6612, 0.4172], ["O", 0.4461, 0.9175, 0.6276], ["O", 0.4491, 0.8372, 0.1245], ["O", 0.1023, 0.3669, 0.6943], ["O", 0.7888, 0.1679, 0.1553], ["O", 0.6766, 0.9029, 0.6967], ["Hf", 0.097, 0.763, 0.8652], ["Hf", 0.8078, 0.5245, 0.7137], ["O", 0.8579, 0.048, 0.8713], ["N", 0.0217, 0.26, 0.1567], ["O", 0.2917, 0.4814, 0.6247], ["Hf", 0.6457, 0.1892, 0.2694], ["O", 0.1634, 0.9376, 0.8866], ["O", 0.5584, 0.7167, 0.3043], ["O", 0.1797, 0.7405, 0.6733], ["O", 0.6277, 0.2044, 0.9364], ["Hf", 0.1281, 0.361, 0.8775], ["La", 0.9421, 0.2369, 0.5885], ["O", 0.4158, 0.9998, 0.9014], ["O", 0.6579, 0.8015, 0.9541], ["O", 0.2628, 0.1819, 0.5363], ["O", 0.9913, 0.031, 0.058], ["O", 0.2023, 0.8515, 0.1754], ["La", 0.7471, 0.986, 0.0396], ["O", 0.5936, 0.5105, 0.4556], ["Hf", 0.319, 0.5742, 0.9842], ["O", 0.1735, 0.6023, 0.1729], ["La", 0.5338, 0.7803, 0.7907], ["O", 0.0327, 0.0603, 0.699], ["O", 0.0232, 0.7514, 0.4771], ["O", 0.0545, 0.2334, 0.4179], ["O", 0.506, 0.1484, 0.6892], ["Hf", 0.3348, 0.8038, 0.5169], ["Hf", 0.0999, 0.6244, 0.3618], ["La", 0.8074, 0.4492, 0.3655], ["Hf", 0.8356, 0.9796, 0.7106], ["O", 0.7704, 0.3895, 0.8243], ["Hf", 0.647, 0.2506, 0.7669], ["O", 0.8015, 0.5529, 0.1001], ["O", 0.5489, 0.3947, 0.7219], ["O", 0.9684, 0.8409, 0.7532], ["O", 0.4089, 0.59, 0.1462], ["Hf", 0.0598, 0.8789, 0.5998], ["O", 0.8068, 0.2252, 0.3815], ["Hf", 0.5543, 0.9105, 0.2979]]}, "structure_after_r2scan": {"lattice_angstrom": [[10.826, 0.092, -0.117], [0.092, 11.319, -0.331], [-0.117, -0.331, 11.034]], "sites_fractional": [["N", 0.3816, 0.9094, 0.3544], ["Hf", 0.3247, 0.9191, 0.0252], ["O", 0.9427, 0.5834, 0.7433], ["O", 0.845, 0.41, 0.5686], ["Hf", 0.1092, 0.5589, 0.6737], ["Hf", 0.6062, 0.0301, 0.5871], ["N", 0.7368, 0.8555, 0.2209], ["N", 0.7568, 0.1436, 0.6565], ["O", 0.8776, 0.9254, 0.5479], ["O", 0.2198, 0.1946, 0.8848], ["Hf", 0.8483, 0.833, 0.3822], ["O", 0.1689, 0.546, 0.8549], ["La", 0.8226, 0.3282, 0.0242], ["O", 0.5869, 0.0832, 0.4065], ["La", 0.4591, 0.4488, 0.2948], ["Hf", 0.9754, 0.5964, 0.0998], ["Hf", 0.4746, 0.5196, 0.6263], ["O", 0.4169, 0.3988, 0.489], ["Hf", 0.9539, 0.1338, 0.2561], ["N", 0.9893, 0.7479, 0.0125], ["La", 0.2959, 0.1139, 0.333], ["Hf", 0.0557, 0.1117, 0.967], ["O", 0.2863, 0.7468, 0.9411], ["O", 0.0955, 0.5024, 0.4931], ["O", 0.0021, 0.4779, 0.2576], ["O", 0.2886, 0.0742, 0.1141], ["O", 0.456, 0.6972, 0.5795], ["O", 0.6604, 0.3674, 0.2385], ["O", 0.969, 0.9583, 0.3169], ["O", 0.5748, 0.0511, 0.1653], ["Hf", 0.0323, 0.8592, 0.1625], ["O", 0.6569, 0.8716, 0.4602], ["N", 0.275, 0.681, 0.3904], ["O", 0.9872, 0.2542, 0.8804], ["O", 0.4569, 0.2437, 0.2386], ["O", 0.2424, 0.3691, 0.3188], ["O", 0.9708, 0.7192, 0.253], ["O", 0.4543, 0.575, 0.8258], ["La", 0.2989, 0.0822, 0.7043], ["Hf", 0.1406, 0.3863, 0.1645], ["Hf", 0.3412, 0.7305, 0.2304], ["Hf", 0.2404, 0.3682, 0.5111], ["O", 0.2755, 0.3965, 0.0169], ["O", 0.0293, 0.4441, 0.0126], ["O", 0.6633, 0.6391, 0.663], ["La", 0.6417, 0.6809, 0.1129], ["O", 0.209, 0.937, 0.5586], ["Hf", 0.6234, 0.6907, 0.4792], ["La", 0.424, 0.1959, 0.0205], ["O", 0.7918, 0.664, 0.4114], ["O", 0.4503, 0.9332, 0.6249], ["O", 0.4597, 0.8402, 0.1288], ["O", 0.1106, 0.3607, 0.6842], ["O", 0.7866, 0.1604, 0.1508], ["O", 0.6823, 0.9285, 0.7247], ["Hf", 0.0962, 0.7786, 0.8719], ["Hf", 0.7827, 0.5055, 0.706], ["O", 0.8765, 0.0639, 0.9052], ["N", 0.0507, 0.2308, 0.1266], ["O", 0.2915, 0.4964, 0.6461], ["Hf", 0.6469, 0.1913, 0.2724], ["O", 0.1532, 0.9444, 0.9227], ["O", 0.5291, 0.7102, 0.314], ["O", 0.1558, 0.7328, 0.6917], ["O", 0.6194, 0.2317, 0.9364], ["Hf", 0.1297, 0.3565, 0.8697], ["La", 0.9531, 0.2188, 0.5678], ["O", 0.4235, 0.9922, 0.9025], ["O", 0.655, 0.7926, 0.9532], ["O", 0.2777, 0.2003, 0.5391], ["O", 0.9791, 0.0118, 0.0998], ["O", 0.2113, 0.8492, 0.1673], ["La", 0.7359, 0.9733, 0.0372], ["O", 0.6008, 0.5174, 0.451], ["Hf", 0.3311, 0.5721, 0.9514], ["O", 0.1739, 0.5961, 0.1735], ["La", 0.533, 0.7973, 0.7864], ["O", 0.0295, 0.0566, 0.6827], ["O", 0.021, 0.7495, 0.471], ["O", 0.0761, 0.1838, 0.3872], ["O", 0.5069, 0.1576, 0.6885], ["Hf", 0.3407, 0.826, 0.5001], ["Hf", 0.1029, 0.622, 0.3613], ["La", 0.8099, 0.4522, 0.3691], ["Hf", 0.8515, 0.0029, 0.7352], ["O", 0.7771, 0.3884, 0.8329], ["Hf", 0.6476, 0.258, 0.7605], ["O", 0.8033, 0.5388, 0.1005], ["O", 0.6008, 0.4058, 0.6804], ["O", 0.9639, 0.8519, 0.7678], ["O", 0.4255, 0.5936, 0.1151], ["Hf", 0.0489, 0.8711, 0.6057], ["O", 0.8229, 0.2197, 0.3724], ["Hf", 0.5636, 0.9184, 0.2908]]}, "run_times": ["r²SCAN and HSE06 on the channel's crystal in our DFT code (4 atoms): 11 s on 16 vCPUs (Intel Xeon).", "melt, quench and vibrations of the glass with PET-MAD, 6 runs (94 atoms): 1,290 to 2,328 s each on 4 vCPUs (AMD EPYC, Intel Xeon).", "r²SCAN relaxation of the glass in our DFT code, 6 runs (94 atoms): 141 to 1,200 s each on 16 vCPUs (AMD EPYC, Intel Xeon).", "levels of the glass in our DFT code, once with HSE06 and twice with dielectric-dependent PBE0, 6 runs (94 atoms): 397 to 1,052 s each on 16 vCPUs (AMD EPYC, Intel Xeon).", "melt and quench of the insulator on the channel with PET-MAD, 10 runs (279 atoms): 992 to 2,519 s each on 16 vCPUs (AMD EPYC, Intel Xeon).", "r²SCAN relaxation of the stack in our DFT code, 10 runs (369 atoms): 475 to 1,015 s each on 16 vCPUs (AMD EPYC, Intel Xeon)."]}